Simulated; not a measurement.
{"formula": "LaZnSbO", "space_group": "P4/nmm", "property": "Seebeck coefficient against doping and temperature", "of": {"carriers": "electrons"}, "method": {"name": "Boltzmann equation at a constant relaxation time, on r²SCAN's bands with spin–orbit coupling", "program": "The DFT code and BoltzTraP2 26.3.1", "known_error": "In our tests on six undoped semimetals at 300 K, it had the wrong sign in four, and missed the measured coefficients by 9 to 177 μV/K. In later tests with the DFT code on ScAs and WSi₂, whose bands overlap by over 1 eV, it had the right signs, and missed their small coefficients by up to 7 μV/K. In our tests on 18 doped crystals with gaps under 1 eV in r²SCAN, it missed 76 measured coefficients by 24 μV/K in the median, and nine in ten by under 100. Our checks add no k-points between the lines that a note describes, so a value can occasionally be off by several times what they show, above all where many bands cross near an edge, as in a supercell."}, "notes": ["The undoped values hang on the gap, and the coefficient above all on the assumption that electrons and holes have the same relaxation time.", "Each mass is that of one parabolic band with as many electrons and the same conductivity or Seebeck coefficient. Those are of the electrons alone, and count the undoped crystal's own among them.", "While one sign of carrier conducts, the coefficient depends on how the relaxation time changes with energy, and not on its length. The second set of values has scattering in proportion to the density of states, which in doped crystals missed measurements by more, nearly always falling short, and sometimes had the wrong sign.", "Doping only moves the Fermi level in the static crystal's bands, which is crude at 10²¹ per cm³. Phonon drag and polarons are left out, and whether the crystal can be so doped or so heated isn't calculated.", "The remaining notes are on the crystal's structure and ground state.", "With spin–orbit coupling a gap in r²SCAN is usually too narrow, so it needn't be nearer the real one than the gap without."], "caution": "Some of these results are doubtful; see the notes after them.", "values": {"net_doping_per_cm3": [1e+18, 1e+19, 1e+20, 1e+21], "seebeck_coefficient_microvolt_per_K": {"300 K": [-67, -124, -41, null], "600 K": [-51, -83, -76, null], "900 K": [-35, -52, -91, null]}, "seebeck_coefficient_with_scattering_by_density_of_states_microvolt_per_K": {"300 K": [-90, -93, -31, null], "600 K": [-104, -107, -57, null], "900 K": [-108, -108, -74, null]}, "seebeck_coefficient_by_axis_microvolt_per_K": {"a": {"300 K": [-70, -126, -41, null], "600 K": [-55, -86, -76, null], "900 K": [-38, -55, -92, null]}, "c": {"300 K": [20, -63, -11, null], "600 K": [66, 35, -27, null], "900 K": [94, 81, -16, null]}}, "conductivity_over_relaxation_time_1e18_per_ohm_m_s": {"300 K": [1.1, 1.7, 12, null], "600 K": [3.2, 3.5, 12, null], "900 K": [6.0, 6.2, 12, null]}, "conductivity_over_relaxation_time_by_axis_1e18_per_ohm_m_s": {"a": {"300 K": [1.6, 2.5, 18, null], "600 K": [4.6, 5.1, 18, null], "900 K": [8.7, 9.1, 18, null]}, "c": {"300 K": [0.12, 0.15, 0.39, null], "600 K": [0.26, 0.26, 0.38, null], "900 K": [0.39, 0.38, 0.38, null]}}, "undoped_seebeck_coefficient_microvolt_per_K": {"300 K": -53, "600 K": -47, "900 K": -33}, "undoped_seebeck_coefficient_with_scattering_by_density_of_states_microvolt_per_K": {"300 K": -85, "600 K": -104, "900 K": -108}, "undoped_seebeck_coefficient_by_axis_microvolt_per_K": {"a": {"300 K": -56, "600 K": -51, "900 K": -36}, "c": {"300 K": 34, "600 K": 69, "900 K": 96}}, "undoped_conductivity_over_relaxation_time_1e18_per_ohm_m_s": {"300 K": 1.1, "600 K": 3.1, "900 K": 5.9}, "undoped_conductivity_over_relaxation_time_by_axis_1e18_per_ohm_m_s": {"a": {"300 K": 1.5, "600 K": 4.6, "900 K": 8.7}, "c": {"300 K": 0.12, "600 K": 0.26, "900 K": 0.39}}, "undoped_carriers_of_each_sign_per_cm3": {"300 K": 4.8e+18, "600 K": 1.6e+19, "900 K": 3.4e+19}, "fermi_level_above_the_conduction_band_bottom_eV": {"300 K": [0.01, 0.04, 0.22, null], "600 K": [0.03, 0.04, 0.21, null], "900 K": [0.05, 0.06, 0.2, null]}, "conductivity_mass_in_electron_masses": {"300 K": [0.2, 0.2, 0.23, null], "600 K": [0.21, 0.21, 0.24, null], "900 K": [0.23, 0.23, 0.25, null]}, "seebeck_mass_in_electron_masses": {"300 K": [0.33, 0.34, 0.29, null], "600 K": [0.33, 0.33, 0.29, null], "900 K": [0.31, 0.3, 0.28, null]}, "highest_power_factor_over_relaxation_time_1e10_W_per_m_K2_s": {"300 K": 3.9, "600 K": 7.8, "900 K": 10}, "doping_at_that_power_factor_per_cm3": {"300 K": 3e+19, "600 K": 6e+19, "900 K": 1e+20}, "seebeck_coefficient_at_that_power_factor_microvolt_per_K": {"300 K": -100, "600 K": -99, "900 K": -89}, "with_a_coefficient_of_at_least_100_microvolt_per_K": {"highest_power_factor_over_relaxation_time_1e10_W_per_m_K2_s": {"600 K": 7.8}, "doping_at_that_power_factor_per_cm3": {"600 K": 6e+19}, "seebeck_coefficient_at_that_power_factor_microvolt_per_K": {"600 K": -101}}, "gap_of_these_bands_eV": 0.0}, "structure": {"origin_choice": 2, "cell": {"a": 4.228, "c": 9.602}, "sites": [["La", "2c", 0.25, 0.25, 0.3796], ["Zn", "2a", 0.75, 0.25, 0], ["Sb", "2c", 0.25, 0.25, 0.8226], ["O", "2b", 0.75, 0.25, 0.5]], "relaxed_in": "r²SCAN", "starting_structure": "a calculated one from the Materials Project"}, "ground_state": {"method": "r²SCAN", "program": "dft", "energy_above_hull_meV_per_atom": 0, "magnetic_order": "none"}, "notes_on_the_results": {"notes": ["The undoped crystal's own electrons and holes change the coefficient by 10 μV/K or more up to 10¹⁹ per cm³ at 300 K, up to 10¹⁹ at 600 K and up to 10²⁰ at 900 K, and the second set's often at heavier doping and lower temperature too. Those values hang on the gap, and on giving electrons and holes the same relaxation time. r²SCAN can close a real gap. HSE06 gives these bands a gap of 0.36 eV.", "The bands have next to no gap or overlap, against a gap of 0.20 eV without spin–orbit coupling. A narrow gap or an overlap can change much with the method, and these results with it. r²SCAN puts empty f bands too low and filled ones too high, so these results would be unreliable if the narrow f bands of La lay near a band edge, which this calculation doesn't tell.", "Within 0.3 eV of their bottom, the conduction bands have minima at Γ (one valley).", "The sums count the calculated bands' states within 1.2 eV of the band edges, with BoltzTraP2's limit on the Fermi function's argument (fd._FD_XMAX) set to 60. For the second set, our script finds the mean squared velocity at each energy in bins of 0.005 meV, on up to eight randomly shifted k-meshes.", "BoltzTraP2 interpolated the bands from 618 k-points that symmetry leaves distinct, and misses further points near the edges by about 1 meV. The crystal's lattice planes lie up to 9.6 Å apart, so each k-point near a band edge was put on a line of 16 across the zone, at right angles to those planes. As a check, the sums were repeated with lines of half as many, and with a Fourier series that is smoother from one line to the next, and on a coarser mesh of the interpolated bands, each time with other random shifts. That changes the given tables of Seebeck coefficients and conductivities by 2% or less, with a coefficient's size taken as at least 86 μV/K and at most 500.", "A null Seebeck coefficient at one doping is where the Fermi level would lie over 0.5 eV beyond the gap, which wasn't calculated.", "The values without an axis are for grains of all orientations side by side. It can conduct under 5% as well along c as it does at best, so the coefficient there is of little use, and a few carriers of the other sign can set it.", "The highest power factor is sought among the dopings of 10¹⁷ to 10²¹ per cm³ that give the coefficient the carriers' own sign, and leave the Fermi level within 0.5 eV of the gap. At 600 and 900 K its coefficient is under 100 μV/K in size, so the carriers' own conduction of heat would leave a poor thermoelectric.", "The remaining notes are on the crystal's structure and ground state.", "In r²SCAN, a gap as narrow as this crystal's is often half the real one, or less."]}, "run_times": {"this_property": ["r²SCAN+SOC single point with band energies, 4 runs (8 atoms, 100 k-points): from 12 s (bands at 40 k-points) to 23 s (bands at 87 k-points) on 16 vCPUs (AMD EPYC), summing to 64 s.", "r²SCAN+SOC single point with band energies, 2 runs (8 atoms, 100 k-points): 97 s (bands at 187 k-points) and 2.2 min (bands at 188 k-points) on 4 vCPUs (Intel Xeon).", "BoltzTraP2, band interpolation and Boltzmann transport, 4 runs (8 atoms, 7 bands): from 19 s to 44 s (both of those: 618 irreducible k-points) on 4 vCPUs (AMD EPYC), summing to 2.1 min.", "BoltzTraP2, band interpolation and search for valleys (8 atoms, 7 bands, 249 irreducible k-points): 8 s on 4 vCPUs (AMD EPYC).", "Together these used 41 vCPU-minutes."]}}